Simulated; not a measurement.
{"formula": "Ag3AsO4", "space_group": "P-43n", "property": "vacancy", "of": {"defect": "O vacancy", "charge": 0}, "method": {"name": "r²SCAN supercell, relaxed in a fixed cell", "program": "dft", "known_error": "In 25 pure metals the vacancy's energy was 0.3 eV from the measured one on average and up to 1.1 eV off, and O's in twelve oxides 0.8 eV and up to 1.9; no alloy or metallic compound was checked, and of magnetic compounds only two oxides, whose O vacancies were 0.3 and 0.9 eV too high."}, "notes": ["It is in a supercell of 64 atoms that repeats every 10.6 Å.", "In the compound the chemical potential of O is at most its element's, and wherever it is lower, the vacancy costs less by as much.", "Only the neutral defect was calculated, though in a crystal with a gap a charged one may cost less.", "The remaining notes are on the crystal's structure and ground state.", "A real form can lie above another if it is made at high pressure or temperature. DFT can also misrank two forms, as r²SCAN puts rutile above anatase, and hcp Co above bcc.", "r²SCAN puts Cu's and Ag's filled d levels too high, so such a compound's gap is typically 0.8 to 1.5 eV too narrow, and can close."], "caution": "The crystal's structure or ground state is in some doubt; see the notes after the results.", "values": {"formation_energy_with_its_atom_put_in_its_element_eV": 1.76, "the_same_with_no_atom_moved_eV": 2.46, "element_as": "O₂ molecules", "change_of_net_moment_muB": 0.0}, "structure": {"cell": {"a": 6.139}, "sites": [["Ag", "6c", 0.25, 0.5, 0], ["As", "2a", 0, 0, 0], ["O", "8e", 0.1601, 0.1601, 0.1601]], "relaxed_in": "r²SCAN", "starting_structure": "a calculated one from the Materials Project"}, "ground_state": {"method": "r²SCAN", "program": "dft", "energy_above_hull_meV_per_atom": 9, "magnetic_order": "none"}, "notes_on_the_results": {"notes": ["Relaxing moves the nearest atom, As, by 0.31 Å inwards.", "The crystal's gap in r²SCAN is 0.09 eV, and the vacancy leaves no level deep in it, and no free electrons or holes. Its filled levels lie in the valence band or near it, so any electrons that it frees lie that low, which doesn't rule out a deep donor.", "The vacancy is set against the supercell relaxed without it, which lies 0.09 eV under the undistorted crystal. A learned potential (PET-OMat) finds the crystal itself ready to distort, as DFT does, so DFT started from the undistorted crystal. Other minima weren't looked for, and one may be lower.", "The remaining notes are on the crystal's structure and ground state.", "The crystal lies 9 meV per atom above another structure of this formula, one built by analogy with a form of Ag₃VO₄, in space group C2/c."]}, "run_times": {"this_property": ["The learned potential PET-OMat, relaxations of a supercell with a vacancy (63 atoms, 1 defect position): 1.8 min on 16 vCPUs (AMD EPYC).", "r²SCAN relaxation in a fixed cell, 2 runs (3×3×3 k-mesh): 43 s (64 atoms, 5 steps) and 58 s (63 atoms, 8 steps) on 16 vCPUs (AMD EPYC).", "r²SCAN single point, 5 runs: from 30 s (63 atoms, 3×3×3 k-mesh) to 2.2 min (63 atoms, 6×6×6 k-mesh) on 16 vCPUs (AMD EPYC), summing to 6.1 min.", "r²SCAN single point, 2 runs (16 atoms): 12 s (108 k-points) and 38 s (864 k-points) on 4 vCPUs (AMD EPYC).", "Together these used 2.6 vCPU-hours.", "Its runs, timed or not, include those on the perfect crystal, but not any shared ones behind its element's energy."]}}